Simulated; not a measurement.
{"formula": "Mn5Al8", "space_group": "R3m", "property": "vacancy", "of": {"defect": "Al vacancy", "site": ["Al", "3a", 0, 0, 0.5356], "charge": 0}, "method": {"name": "r²SCAN supercell, relaxed in a fixed cell", "program": "dft", "known_error": "In 25 pure metals the vacancy's energy was 0.3 eV from the measured one on average and up to 1.1 eV off; no alloy or metallic compound was checked, and of magnetic compounds only two oxides, whose O vacancies were 0.3 and 0.9 eV too high."}, "notes": ["It is in a ferrimagnetic supercell of 104 atoms that repeats every 12.8 Å.", "In the compound the chemical potential of Al is at most its element's, and wherever it is lower, the vacancy costs less by as much.", "An element's sites are numbered in the order in which the structure lists them.", "The remaining notes are on the crystal's structure and ground state.", "A real form can lie above another if it is made at high pressure or temperature. DFT can also misrank two forms, as r²SCAN puts rutile above anatase, and hcp Co above bcc.", "r²SCAN can give a metal moments that are too large, or that the real one lacks, and can choose the wrong order.", "r²SCAN's large moments on Mn made several metals' volumes over 5% too large in our tests."], "caution": "The crystal's structure or ground state is in some doubt; see the notes after the results.", "values": {"formation_energy_with_its_atom_put_in_its_element_eV": 0.89, "the_same_with_no_atom_moved_eV": 1.02, "element_as": "fcc Al (space group Fm-3m)", "change_of_net_moment_muB": 1.0}, "structure": {"cell": {"a": 12.85, "c": 7.892}, "sites": [["Mn", "3a", 0, 0, 0], ["Mn", "9b", 0.0783, 0.9217, 0.7699], ["Mn", "9b", 0.1162, 0.8838, 0.1015], ["Mn", "9b", 0.2153, 0.7847, 0.6253], ["Al", "3a", 0, 0, 0.5356], ["Al", "9b", 0.1175, 0.8825, 0.4487], ["Al", "9b", 0.2152, 0.7848, 0.2704], ["Al", "9b", 0.2612, 0.7388, 0.925], ["Al", "18c", 0.001, 0.3767, 0.5294]], "relaxed_in": "r²SCAN", "starting_structure": "a calculated one from the Materials Project"}, "ground_state": {"method": "r²SCAN", "program": "dft", "energy_above_hull_meV_per_atom": 107, "magnetic_order": "ferrimagnetic"}, "notes_on_the_results": {"notes": ["Of the sites that DFT relaxed, the cheapest is Al1.", "Relaxing moves the nearest atoms: 3 Mn by 0.02 Å inwards on average; 9 Al by 0.05 Å inwards on average.", "A learned potential (PET-OMat) gave DFT its first guesses, and found no other low minimum by pushing the atoms around this vacancy. Also relaxed: Al2, 0.27 eV higher (its largest move is Al's 0.24 Å); Al4, 0.32 eV higher (its largest move is Al's 0.29 Å); another Al2, 0.41 eV higher (its largest move is Al's 0.35 Å); Al3, 0.57 eV higher; another Al3, 0.58 eV higher; another Al4, 0.64 eV higher; Al5 from the undistorted crystal, 0.70 eV higher; another Al5 from the undistorted crystal, 0.76 eV higher; a third Al5, 1.14 eV higher. That comparison is only on the relaxation's coarser k-points.", "The remaining notes are on the crystal's structure and ground state.", "Another structure of this formula, one built by analogy with a form of Fe₅Al₈, in space group I-43m, lies 95 meV per atom below the crystal.", "A non-collinear magnetic order, of which none was calculated, is likely to be lower.", "In its magnetic order, a distortion strains the crystal by up to 0.8% and shifts atoms by up to 0.05 Å, which is averaged out in the structure that is given."]}, "run_times": {"this_property": ["The learned potential PET-OMat, relaxations of a supercell with a vacancy (103 atoms, 10 defect positions): 1.8 min on 16 vCPUs (AMD EPYC).", "r²SCAN relaxation in a fixed cell, 15 runs (16 k-points, spin-polarised): from 1.9 min (104 atoms, 5 steps) to 6.1 min (103 atoms, 6 steps) on 16 vCPUs, summing to 66 min.", "r²SCAN relaxation in a fixed cell (103 atoms, 16 k-points, spin-polarised, 5 steps): 8 s on one H100 GPU.", "r²SCAN single point, 2 runs (spin-polarised): 6 s (103 atoms, 16 k-points) and 11 s (26 atoms, 480 k-points) on one H100 GPU.", "r²SCAN single point, 11 runs (spin-polarised): from 29 s (26 atoms, 4×4×4 k-mesh) to 10 min (103 atoms, 120 k-points) on 16 vCPUs (AMD EPYC), summing to 34 min.", "Together these used 27 vCPU-hours and 24 s of an H100.", "Its runs, timed or not, include those on the perfect crystal, but not any shared ones behind its element's energy."]}}